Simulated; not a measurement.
{"formula": "C13H13NO3S", "space_group": "P2_1", "property": "spin–orbit splittings at the band edges", "method": {"name": "r²SCAN with spin–orbit coupling", "program": "dft", "known_error": "In our tests on 11 semiconductors with no atom heavier than tellurium, r²SCAN's split-off energies were typically 5% under the measured ones (in Carrier and Wei, arXiv:cond-mat/0403409), while its gaps are usually too narrow, and its spin splittings have had only one test against measurement (Sakano et al., arXiv:1205.3005)."}, "notes": ["The bands, and so the gap, were made self-consistent with spin–orbit coupling, with no atom moved.", "Coordinates of k are in the reciprocal axes of the conventional cell.", "The remaining notes are on the crystal's structure and ground state.", "In a crystal of molecules, the gap in r²SCAN+rVV10 was typically 35 to 45% narrower than by G₀W₀ in our tests."], "structure": {"cell": {"a": 5.316, "b": 7.881, "c": 14.201, "beta": 94.62}, "sites": [["C", "2a", 0.0655, 0.0021, 0.2244], ["C", "2a", 0.0889, 0.853, 0.1738], ["C", "2a", 0.0742, 0.2182, 0.8133], ["C", "2a", 0.1234, 0.5184, 0.7139], ["C", "2a", 0.1685, 0.8841, 0.5284], ["C", "2a", 0.1872, 0, 0.6026], ["C", "2a", 0.2619, 0.2343, 0.7505], ["C", "2a", 0.2871, 0.3843, 0.7009], ["C", "2a", 0.3575, 0.7649, 0.5186], ["C", "2a", 0.3465, 0.1754, 0.0201], ["C", "2a", 0.3979, 0.9951, 0.6672], ["C", "2a", 0.4119, 0.376, 0.3412], ["C", "2a", 0.4332, 0.2617, 0.4157], ["H", "2a", 0.0033, 0.8877, 0.4784], ["H", "2a", 0.0387, 0.0916, 0.6104], ["H", "2a", 0.1459, 0.6368, 0.6767], ["H", "2a", 0.1917, 0.1071, 0.2145], ["H", "2a", 0.2302, 0.8398, 0.1235], ["H", "2a", 0.1795, 0.1909, 0.0588], ["H", "2a", 0.2498, 0.3757, 0.2898], ["H", "2a", 0.2852, 0.1691, 0.4227], ["H", "2a", 0.3435, 0.6742, 0.461], ["H", "2a", 0.3815, 0.2931, 0.9828], ["H", "2a", 0.4358, 0.3948, 0.6531], ["H", "2a", 0.4655, 0.0062, 0.9207], ["H", "2a", 0.4899, 0.6482, 0.9308], ["O", "2a", 0.0697, 0.885, 0.8242], ["O", "2a", 0.1559, 0.5556, 0.0615], ["O", "2a", 0.4329, 0.1044, 0.7429], ["N", "2a", 0.3091, 0.031, 0.9555], ["S", "2a", 0.0568, 0.0328, 0.883]], "relaxed_in": "r²SCAN+rVV10", "starting_structure": "a measured one from the Crystallography Open Database"}, "values": {"r²SCAN_gap_without_the_coupling_eV": 3.79, "r²SCAN_gap_with_the_coupling_eV": 3.79, "valence_top_at": "zone-boundary point k = (0, 0, 0.5)", "conduction_bottom_at": "near k = (0.5, 0.21, −0.42)", "valence_spin_splitting_meV": 0, "valence_spin_splitting_coefficient_α_eV_Å": "under 0.05", "conduction_spin_splitting_meV": 0}, "ground_state": {"method": "r²SCAN+rVV10", "program": "dft", "energy_above_hull_meV_per_atom": 233, "magnetic_order": "none"}, "notes_on_the_results": {"notes": ["Without the coupling, neither edge is a threefold level that lies clear of the other bands, so no split-off energy is given.", "Spins at the valence edge: the band's two branches lie within 1 meV of each other. Near the zone-boundary point k = (0, 0, 0.5) they have no splitting that is linear in k, or one with a coefficient under 0.05 eV Å.", "Spins at the conduction edge: the band's two branches lie within 1 meV of each other. The edge lies 0.170 Å⁻¹ from the zone-boundary point k = (0.5, 0, −0.5), where time reversal makes them meet, and 1.7 meV lower than the band there. That is more than the splitting, so the edge has been moved by something else, and no linear coefficient describes it."]}, "run_times": {"this_property": ["r²SCAN single point, 2 runs (62 atoms): 15 s (20 k-points) and 24 s (72 k-points) on 16 vCPUs (Intel Xeon).", "r²SCAN single point with band energies, 2 runs (62 atoms, 20 k-points): 22 s (bands at 20 k-points) and 90 s (bands at 56 k-points) on 16 vCPUs (Intel Xeon).", "r²SCAN+SOC single point with band energies (62 atoms, 20 k-points, with a search for the band edges over many further k-points): 3.6 min on 16 vCPUs (Intel Xeon).", "Together these used 99 vCPU-minutes."]}}